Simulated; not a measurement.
{"formula": "V(CO3)2", "space_group": "C2/c", "property": "Bader charges", "method": {"name": "r²SCAN+U (U = 1 eV on V), with Bader's analysis of the density", "program": "our DFT code", "known_error": "In our tests on over 100 crystals, our DFT code's and VASP's mean charges of an element differed by 0.01 e in the median, and by about 0.3 e at most, in perchlorates, where our DFT code's match a calculation with all the electrons."}, "notes": ["Sites are numbered by element in the order of the structure's list, and are given only where an element's atoms differ by 0.05 e or more.", "A Bader charge is not an oxidation state: in a salt it's usually smaller, and in an alloy it also counts how the atoms share the space.", "Our own script averages the atoms' charges, and gives any maximum of the density on a bond between two like atoms of a non-metal or metalloid to those atoms.", "The remaining notes are on the crystal's structure and ground state.", "r²SCAN+U can choose the wrong magnetic order, or give one to a crystal that really has none.", "A U can give moments to a compound with one d electron that really has none, as it does the metal SrVO₃, and VO₂, whose ions really pair."], "caution": "The crystal's structure or ground state is in some doubt; see the notes after the results.", "structure": {"cell": {"a": 8.072, "b": 8.996, "c": 6.406, "beta": 106.87}, "sites": [["V", "4e", 0, 0.1736, 0.25], ["C", "8f", 0.2072, 0.1019, 0.7], ["O", "8f", 0.0865, 0.1709, 0.5496], ["O", "8f", 0.1521, 0.3343, 0.2096], ["O", "8f", 0.1811, 0.0288, 0.2562]], "relaxed_in": "r²SCAN+U (U = 1 eV on V)", "starting_structure": "a calculated one from the Alexandria database"}, "values": {"mean_charges_e": {"V": 2.32, "C": 2.43, "O": -1.2}, "charges_of_unlike_sites_e": {"O1": -1.15, "O2": -1.22, "O3": -1.23}, "mean_basin_volumes_Å3": {"V": 6.9, "C": 3.1, "O": 14.9}}, "ground_state": {"method": "r²SCAN+U", "program": "our DFT code", "energy_above_hull_meV_per_atom": 77, "magnetic_order": "ferromagnetic", "kind_of_order_is_decided_in_this_method": false}, "notes_on_the_results": {"notes": ["The basins leave out 8% of the cell, where the density is under 0.001 electrons per bohr³.", "The remaining notes are on the crystal's structure and ground state.", "Another structure of this formula, one from the Materials Project in space group P2_1/c, lies 23 meV per atom below the crystal.", "The magnetic order is undecided, since the lowest states are too close to rank with confidence.", "The gap depends on the order: in r²SCAN+U and on the same k-points, another state, with opposed spins and no net moment, has a gap that is 0.23 eV wider."]}, "run_times": {"this_property": ["Our DFT code, r²SCAN+U single point with Bader charges (18 atoms, 6×6×6 k-mesh, spin-polarised): 39 s on 16 vCPUs (AMD EPYC)."]}}